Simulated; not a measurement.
{"formula": "CsAsIF3", "space_group": "C2/m", "property": "band gap", "method": {"name": "HSE06, without phonons or spin–orbit coupling, but for the values that name the coupling", "program": "dft"}, "notes": ["The change that spin–orbit coupling makes to the gap is from HSE06 made self-consistent with it.", "Coordinates of k are in the reciprocal axes of the conventional cell."], "caution": "The crystal's structure or ground state is in some doubt; see the notes after the results.", "values": {"band_gap_eV": 4.19, "gap_type": "direct", "valence_top_at": "zone-boundary point k = (0, 0, 0.5)", "conduction_bottom_at": "zone-boundary point k = (0, 0, 0.5)", "least_direct_gap_eV": 4.19, "band_gap_with_spin_orbit_eV": 4.08, "least_direct_gap_with_spin_orbit_eV": 4.08}, "structure": {"cell": {"a": 15.815, "b": 5.339, "c": 9.008, "beta": 122.59}, "sites": [["Cs", "4i", 0.0776, 0, 0.3145], ["As", "4i", 0.3092, 0, 0.894], ["I", "4i", 0.3472, 0, 0.293], ["F", "4i", 0.3076, 0, 0.6932], ["F", "8j", 0.0974, 0.2654, 0.0198]], "relaxed_in": "r²SCAN", "starting_structure": "a guess, made by putting other elements into another crystal's structure, and relaxing or resizing it with learned potentials"}, "ground_state": {"method": "r²SCAN", "program": "dft", "energy_above_hull_meV_per_atom": 0, "band_gap_eV": 3.58, "band_gap_with_spin_orbit_eV": 3.48, "magnetic_order": "none"}, "notes_on_the_results": {"notes": ["The remaining notes are on the crystal's structure and ground state.", "The crystal's relaxation moved far from the starting structure.", "The crystal's relaxation began in space group P-1 with 12 atoms in the primitive cell, and ended within 0.03 Å of the higher symmetry of space group C2/m."], "on_the_method": {"known_error": "In our tests on ten ionic halides to which it gave 4 to 6 eV, HSE06 was 1.1 to 2.6 eV narrower than the measured band gap."}}, "run_times": {"this_property": ["HSE06 single point with band energies, 2 runs (12 atoms): 7 s (12 k-points, bands at 2 k-points) and 9 s (18 k-points, bands at 6 k-points) on 16 vCPUs (AMD EPYC).", "HSE06+SOC single point with band energies (12 atoms, 12 k-points, bands at 2 k-points): 2.1 min on 16 vCPUs (Intel Xeon).", "Together these used 37 vCPU-minutes."]}}